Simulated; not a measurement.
{"formula": "BaAg6Se4", "space_group": "I4/mmm", "property": "quasiparticle band gap", "method": {"name": "G₀W₀ from HSE06 with the DFT code's correction for the incomplete basis, without phonons or spin–orbit coupling", "program": "The DFT code, with the basis correction from", "known_error": "In our tests on 27 compounds of Ag, G₀W₀ from HSE06 with the basis correction and the self-energy's diagonal alone missed 14 measured band gaps by 0.3 eV on average (by 11% in the median) and by 0.8 at worst, and was too wide in 13 and too narrow in 1. It lay from 0.01 eV above to 1.25 eV above the 13 measured optical gaps, which excitons can lower, and differed from them by 20% in the median. Spin–orbit coupling was included in 1 of those tests. So narrow a gap in HSE06 may give a larger error."}, "notes": ["Coordinates of k are in the reciprocal axes of the conventional cell.", "The remaining notes are on the crystal's structure and ground state.", "r²SCAN puts Cu's and Ag's filled d levels too high, so such a compound's gap is typically 0.6 to 1.1 eV too narrow, and can close."], "caution": "Some of these results are doubtful; see the notes after them.", "values": {"band_gap_eV": 0.37, "gap_type": "indirect, but nearly direct", "valence_top_at": "zone-boundary point k = (0, 0, 1)", "conduction_bottom_at": "Γ", "least_direct_gap_eV": 0.39, "least_direct_gap_at": "Γ", "numerical_error_eV": 0.25, "quasiparticle_weight_at_valence_top": 0.7, "quasiparticle_weight_at_conduction_bottom": 0.72, "gap_between_the_same_states_in_HSE06_eV": 0.22, "gap_between_the_same_states_with_bare_exchange_eV": 5.3}, "structure": {"cell": {"a": 4.25, "c": 28.336}, "sites": [["Ag", "4d", 0, 0.5, 0.25], ["Ag", "8g", 0, 0.5, 0.124], ["Ba", "2a", 0, 0, 0], ["Se", "4e", 0, 0, 0.1874], ["Se", "4e", 0, 0, 0.4385]], "relaxed_in": "r²SCAN", "starting_structure": "a calculated one from the Alexandria database"}, "ground_state": {"method": "r²SCAN", "program": "dft", "energy_above_hull_meV_per_atom": 42, "band_gap_eV": 0.0, "magnetic_order": "none"}, "notes_on_the_results": {"notes": ["Those differ slightly, which adds to the error of any difference between the runs, and can by itself fail a check.", "At their nearest, the two edges' k-points lie 0.22 Å⁻¹ apart.", "Other k-points, in another valley or along a flat band, lie so near an edge in energy that whether the gap is direct is too close to tell. Taken at face value, the valence band is 0.04 eV lower at a point near k = (0.2, 0, 1) than at the zone-boundary point k = (0, 0, 1).", "On 72 k-points, with the screening and the empty bands cut off at 100 eV, G₀W₀'s gap is an unconverged 0.02 eV between the final edge states. Extrapolating the mesh, from 25 and 72 points, changes that by +0.03 eV. The DFT code's own correction for the incomplete basis, taken from two further runs on that finer mesh, one without it and one with it and with the program's own choice of bands and screening cutoff, changes it by +0.32 eV. The numerical error is about ±0.25 eV, mostly from the basis. The basis's share of that error isn't measured for this crystal, but is taken as 40% of the correction, and at least 0.25 eV.", "A gap as narrow as HSE06's screens too strongly, and one step of GW from it is unreliable.", "The compact d levels of Ag converge very slowly with the basis in GW, so where they form a band edge, the gap rests on the DFT code's correction for that basis, and may be off by a few tenths of an eV.", "As is usual, this G₀W₀ takes only the self-energy's diagonal, and linearises the quasiparticle equation. The weights Z are from the runs without the basis correction.", "The DFT code gives the quasiparticle levels and their correction for the basis, and our own scripts extrapolate them in k-points and interpolate them onto a denser mesh of k-points."]}, "run_times": {"this_property": ["G₀W₀@HSE06 quasiparticle energies with their ground state (11 atoms, 25 k-points, 675 bands, 100 eV screening cutoff): 8.9 min on 16 vCPUs (Intel Xeon).", "G₀W₀@HSE06 quasiparticle energies with their ground state (11 atoms, 72 k-points, 675 bands, 100 eV screening cutoff): 82 s on 60 vCPUs (Intel Xeon).", "r²SCAN single point with band energies (11 atoms, 243 k-points, bands at 10 k-points): 19 s on 4 vCPUs (Intel Xeon).", "G₀W₀@HSE06 quasiparticle energies without the basis correction, with their ground state (11 atoms, 72 k-points, 675 bands, 100 eV screening cutoff): 12 min on 4 vCPUs (Intel Xeon).", "G₀W₀@HSE06 quasiparticle energies with the basis correction, with their ground state (11 atoms, 72 k-points, 445 bands, 100 eV screening cutoff): 13 min on 4 vCPUs (Intel Xeon).", "Together these used 5.4 vCPU-hours."]}}